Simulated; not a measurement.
{"formula": "Sr3Al2WO9", "space_group": "P-3m1", "property": "lattice thermal conductivity", "of": {"temperature_K": 600}, "method": {"name": "the phonons' Boltzmann equation with three-phonon, four-phonon and isotope scattering, and wave-like tunnelling between branches, on forces from r²SCAN", "program": "The DFT code, phono3py 4.13 and FourPhonon 1.3, with our own scripts for the force constants", "known_error": "In our test of r²SCAN near 300 K on 7 crystals with such strongly damped phonons, it was typically a factor of 1.4 from the measured value, and mostly too low."}, "notes": ["The crystal is taken as perfectly ordered, and any mixing of its elements on one kind of site, as in a solid solution, would usually lower the conductivity, and greatly if their masses differ widely.", "The conductivity is a mean over directions, for the perfect lattice as it is at 0 K, whether or not that survives to this temperature.", "The force constants were fitted to the forces in 84 randomly displaced supercells, with Born charges found by perturbation theory with r²SCAN.", "The strongest bonds set the cubic forces' share, which says little of a loosely held atom.", "The carriers' medians are weighted by the heat that each mode carries, and that of the free path needn't be the product of the other two. These medians follow whichever modes still carry the heat, so more scattering can raise them.", "Branches are counted from the lowest at each wavevector.", "The phonons' mesh has 567 wavevectors, and a listed mode's share of the heat is that of all its equivalent wavevectors together. The modes nearest Γ also stand for the longer waves that the mesh misses, so their shares, and those of the lowest frequencies, depend on the mesh.", "Tunnelling between branches is in the conductivity, and is left out of the shares of the heat and of the medians.", "An element's sites are numbered in the order in which the structure lists them.", "Wavevectors q are in the reciprocal axes of the conventional cell.", "The values leave out spin–orbit coupling.", "The remaining notes are on the crystal's structure and ground state.", "The gap in r²SCAN is typically 20 to 30% too narrow, by our tests.", "With spin–orbit coupling a gap in r²SCAN is usually too narrow, so it needn't be nearer the real one than the gap without."], "caution": "Some of these results are doubtful; see the notes after them.", "structure": {"cell": {"a": 5.426, "c": 6.684}, "sites": [["Sr", "1a", 0, 0, 0], ["Sr", "2d", "1/3", "2/3", 0.3143], ["Al", "2d", "1/3", "2/3", 0.8522], ["W", "1b", 0, 0, 0.5], ["O", "3e", 0.5, 0, 0], ["O", "6i", 0.1669, 0.8331, 0.6651]], "relaxed_in": "r²SCAN", "starting_structure": "a calculated one from the Alexandria database"}, "values": {"conductivity_W_per_m_K": 4.5, "conductivity_by_axis_W_per_m_K": {"a": 4.5, "b": 4.5, "c": 4.5}, "isotopically_pure_conductivity_W_per_m_K": 4.5, "conductivity_in_100_nm_grains_W_per_m_K": 3.9, "conductivity_by_axis_within_one_100_nm_grain_W_per_m_K": {"a": 4.0, "b": 4.0, "c": 3.9}, "frequency_below_which_heat_is_carried_in_100_nm_grains_cm-1": {"50%": 112, "90%": 389}, "percent_of_heat_by_the_lowest_three_branches_in_100_nm_grains": 49, "lattice_thermal_diffusivity_mm2_per_s": 1.3, "isochoric_heat_capacity_MJ_per_m3_K": 3.37, "heat_carriers": {"median_free_path_nm": 8.4, "median_speed_km_per_s": 3.6, "median_lifetime_ps": 2.8, "percent_of_heat_capacity_that_carries_half_the_heat": 1.3}, "frequency_below_which_heat_is_carried_cm-1": {"50%": 93, "90%": 371}, "percent_of_heat_by_frequency_cm-1": {"0 to 50": 16, "50 to 100": 37, "100 to 150": 10, "150 to 200": 10, "200 to 250": 7, "250 to 300": 5, "300 to 350": 4, "350 to 400": 5, "400 to 450": 3, "over 450": 4}, "percent_of_heat_by_branch": {"1": 17, "2": 20, "3": 20, "4": 2, "5": 1, "6": 1, "7 to 45": 40}, "modes_that_carry_the_most_heat": [{"branch": 3, "at": "q = (1/9, 0, 0)", "equivalent_wavevectors": 6, "frequency_cm-1": 57, "speed_km_per_s": 7.0, "lifetime_ps": 10, "percent_of_heat": 6.8}, {"branch": 2, "at": "q = (1/9, 0, 0)", "equivalent_wavevectors": 6, "frequency_cm-1": 33, "speed_km_per_s": 4.2, "lifetime_ps": 15, "percent_of_heat": 3.6}, {"branch": 3, "at": "q = (0, 0, 1/7)", "equivalent_wavevectors": 2, "frequency_cm-1": 54, "speed_km_per_s": 7.3, "lifetime_ps": 13, "percent_of_heat": 3.1}, {"branch": 3, "at": "q = (1/9, 0, 1/7)", "equivalent_wavevectors": 6, "frequency_cm-1": 76, "speed_km_per_s": 6.6, "lifetime_ps": 6.1, "percent_of_heat": 3.1}, {"branch": 2, "at": "q = (1/9, 0, 1/7)", "equivalent_wavevectors": 6, "frequency_cm-1": 47, "speed_km_per_s": 4.4, "lifetime_ps": 11, "percent_of_heat": 2.5}, {"branch": 1, "at": "q = (1/9, 0, 0)", "equivalent_wavevectors": 6, "frequency_cm-1": 29, "speed_km_per_s": 3.8, "lifetime_ps": 12, "percent_of_heat": 2.3}, {"branch": 1, "at": "q = (0, 1/9, 1/7)", "equivalent_wavevectors": 6, "frequency_cm-1": 47, "speed_km_per_s": 4.2, "lifetime_ps": 11, "percent_of_heat": 2.3}, {"branch": 3, "at": "q = (0, 1/9, 1/7)", "equivalent_wavevectors": 6, "frequency_cm-1": 69, "speed_km_per_s": 6.1, "lifetime_ps": 4.7, "percent_of_heat": 2.0}], "heat_capacity_weighted_anharmonic_linewidth_percent_of_frequency": 4.2, "cubic_forces_at_classical_thermal_displacements_percent_of_harmonic": 18, "four_phonon_percent_of_heat_carrying_phonons_scattering": 13, "tunnelling_percent_of_conductivity": 24}, "ground_state": {"method": "r²SCAN", "program": "dft", "energy_above_hull_meV_per_atom": 0, "magnetic_order": "none"}, "notes_on_the_results": {"notes": ["The conductivity would be 12% higher without four-phonon scattering, and unchanged in the relaxation-time approximation.", "Our own correction for the longest sound waves, which phono3py's mesh samples poorly, gives 10% of the conductivity.", "The grains' walls are taken to scatter every phonon. The conductivity in grains includes 1.1 W/(m K) of tunnelling, which was calculated again with the walls' scattering added to the modes' widths. The values by axis within one grain include tunnelling.", "Tunnelling isn't calculated again for the mean values without four-phonon scattering and with one isotope of each element, but is held at 1.1 W/(m K).", "By the fitted force constants, the lowest optical mode at Γ is 123 cm⁻¹, moving the atoms mostly perpendicular to c, with 67% of its kinetic energy on Sr (66% on Sr1), 20% on W and 12% on O; and the lowest mode of the waves that double the cell, at A, is 80 cm⁻¹, moving the atoms mostly perpendicular to c, with 43% of its kinetic energy on W, 37% on Sr (37% on Sr2) and 19% on O (19% on O2). A mode can be low because its atoms are heavy, so these shares needn't show which atom is held most loosely.", "At 600 K its phonons are strongly damped. Heat then also shifts their frequencies, which is left out, and can change the value by a third or more.", "A separate calculation of its harmonic spectrum, by frozen waves, found no imaginary mode at its own wavevectors."]}, "run_times": {"this_property": ["Drawing of randomly displaced supercells: 2 s on 4 vCPUs (AMD EPYC).", "r²SCAN single point, 38 runs: from 17 s (45 atoms, 2×2×2 k-mesh) to 28 s (75 atoms, 4 k-points) on 4 vCPUs (AMD EPYC), summing to 14 min.", "r²SCAN single point, 50 runs: from 8 s (60 atoms, 2×2×2 k-mesh) to 20 s (75 atoms, 2×2×2 k-mesh) on 16 vCPUs (AMD EPYC), summing to 9.5 min.", "r²SCAN DFPT permittivity and Born charges with their ground state (15 atoms, 100 k-points, further k-points of its own for the field's response): 13 s on 16 vCPUs (AMD EPYC).", "phono3py and FourPhonon, phonon Boltzmann transport with three-phonon scattering and randomly sampled four-phonon processes, after a fit of force constants to given forces (15 atoms, 567 three-phonon q-points): 6.0 min on 16 vCPUs (AMD EPYC).", "Together these used 5.1 vCPU-hours."]}}